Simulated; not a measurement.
{"formula": "RbYMgTe3", "space_group": "Cmcm", "property": "band gap", "method": {"name": "HSE06, without phonons or spin–orbit coupling, but for the values that name the coupling", "program": "dft", "known_error": "In our tests on 150 semiconductors to which it gave 1 to 4 eV, HSE06 missed the measured gap by 0.3 eV on average, and was up to about 1 eV too narrow in ionic ones."}, "notes": ["The change that spin–orbit coupling makes to the gap is from HSE06 made self-consistent with it.", "In our tests on 16 gaps under 4 eV, HSE06 with the coupling was 0.2 eV narrower than measured on average, and it can be 1 eV narrower in an ionic crystal.", "Coordinates of k are in the reciprocal axes of the conventional cell."], "values": {"band_gap_eV": 2.39, "gap_type": "indirect", "valence_top_at": "Γ", "conduction_bottom_at": "zone-boundary point k = (0, 1, 0)", "least_direct_gap_eV": 2.48, "least_direct_gap_at": "zone-boundary point k = (0, 1, 0)", "band_gap_with_spin_orbit_eV": 2.12, "least_direct_gap_with_spin_orbit_eV": 2.22}, "structure": {"cell": {"a": 4.492, "b": 15.985, "c": 11.787}, "sites": [["Rb", "4c", 0, 0.2526, 0.25], ["Y", "4a", 0, 0, 0], ["Mg", "4c", 0, 0.5376, 0.25], ["Te", "4c", 0, 0.933, 0.25], ["Te", "8f", 0, 0.3713, 0.5525]], "relaxed_in": "r²SCAN+rVV10", "starting_structure": "a calculated one from the Alexandria database"}, "ground_state": {"method": "r²SCAN+rVV10", "program": "dft", "energy_above_hull_meV_per_atom": 9, "band_gap_eV": 2.0, "band_gap_with_spin_orbit_eV": 1.77, "magnetic_order": "none"}, "run_times": {"this_property": ["HSE06 single point with band energies (12 atoms, 24 k-points, bands at 3 k-points): 45 s on 16 vCPUs (Intel Xeon).", "HSE06 single point (12 atoms, 12 k-points): 15 s on 16 vCPUs (Intel Xeon).", "HSE06+SOC single point (12 atoms, 12 k-points): 1.8 min on 16 vCPUs (Intel Xeon).", "Together these used 44 vCPU-minutes."]}}